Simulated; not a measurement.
{"material": "GaN/Al₀.₂₅Ga₀.₇₅N on GaN(10−10)", "family": "junctions of wurtzite nitrides and oxides", "design": {"substrate": "GaN", "face": "10-10", "first": "GaN", "second": "Al0.25Ga0.75N"}, "junction": "GaN/Al₀.₂₅Ga₀.₇₅N on GaN(10−10)", "substrate": "GaN", "face": "10-10", "method": "VASP. Each layer is strained to the substrate's lattice and relaxed in r²SCAN+rVV10. Its band edges are HSE06's, plus the shift that spin–orbit coupling gives the valence edge in r²SCAN. A superlattice of the two, relaxed in r²SCAN, lines them up. An alloy's conduction edge is the centre of its lowest unfolded valley.", "check_against_measurements": {"summary": "Against ten measured wurtzite junctions, all with GaN or ZnO as one side, changes in the barrier for holes were worse than predicting none. That comes from ScAlN on GaN, which missed a second-hand value (Jin et al., 2020, as quoted by Lonergan et al., 2026) by 0.79 eV. Our DFT code gives the same barrier within 0.01, and the cause is unchecked. Scandium was left out of these rules after that was seen. The other nine missed by 0.07 on average, where their measured barriers average only 0.11 and none is over 0.25, so they miss the bar too. Of four barriers for electrons, two came out at about half the measured value, and one at over twice it. Larger barriers are unchecked, and the gaps weren't scored.", "properties": {"barrier for electrons": {"bar": "missed, with only four measured junctions against the six needed, which were 0.18 eV off on barriers that average 0.33", "least_change_taken_as_resolved": "0.35 eV"}, "barrier for holes": {"bar": "missed, with an error in a change of 0.25 eV, or 0.09 without one junction with scandium, where predicting no change has 0.17 and the bar is half of that", "least_change_taken_as_resolved": "0.35 eV"}}, "failed": {"barrier for holes, counting one junction with scandium, which was then left out of the family": "an error in a change of 0.25 eV, against a bar of 0.09 and 0.17 for predicting no change"}}, "limits": "The atoms are at rest and the interfaces abrupt. Each layer is taken as coherent and uniform, whether or not it could be grown so. This method's gaps are mostly too small, by up to about 0.3 eV in cubic III–V compounds, 0.5 in cubic II–VI ones and 0.9 in ZnO, so it can close a narrow gap that is really open. An alloy's small cell can split its top valence bands without any strain, which lifts its valence edge. The small cell also mixes the valleys, so the conduction edge can lie 0.3 eV above the cell's lowest level, and is then uncertain by about 0.1.", "definition": "A barrier is the step in energy that a carrier meets in passing from the first layer into the second, as the mean of the superlattice's two interfaces. For electrons it is the second layer's conduction edge less the first's, and for holes the first layer's valence edge less the second's.", "barriers_eV": {"HSE06": {"electrons": 0.243, "holes": 0.152}, "HSE06 with spin–orbit coupling": {"electrons": 0.243, "holes": 0.155}}, "alignment_as_calculated": "of type I, with both carriers in the first layer, though its smaller barrier is near enough to zero for the method's error to change the type", "first_layer": {"material": "GaN", "cell": "four atoms", "unstrained_a_by_Vegards_law_A": 3.182, "mean_strain_in_plane_percent": 0.0, "strain_along_growth_axis_percent": -0.0, "mean_tensile_stress_in_plane_GPa": 0.0, "mean_bond_lengths_A": {"Ga–N": 1.947}, "band_gap_eV": {"HSE06": 3.224, "HSE06 with spin–orbit coupling": 3.222}, "HSE06_valleys_above_conduction_edge_eV": {"Γ": [-0.0], "U": [2.18, 2.18, 2.18], "K": [3.11], "M": [3.15, 3.15, 3.15]}, "r2SCAN_splitting_of_top_two_valence_bands_eV": 0.004, "structure_before_relaxing": {"cell_A": [[5.181, 0.0, 0.0], [0.0, 3.182, 0.0], [0.0, -1.591, 2.756]], "symbols": ["Ga", "N", "Ga", "N"], "positions_A": [[1.295, 0.0, 1.837], [3.238, 0.0, 1.837], [3.886, 1.591, 0.919], [0.648, 1.591, 0.919]]}, "structure_after_relaxing": {"cell_A": [[5.181, 0.0, 0.0], [0.0, 3.182, 0.0], [0.0, -1.591, 2.756]], "symbols": ["Ga", "N", "Ga", "N"], "positions_A": [[1.291, 0.0, 1.837], [3.243, 0.0, 1.837], [3.881, 1.591, 0.919], [0.652, 1.591, 0.919]]}}, "second_layer": {"material": "Al0.25Ga0.75N", "cell": "one special quasirandom structure of 32 atoms", "unstrained_a_by_Vegards_law_A": 3.162, "mean_strain_in_plane_percent": 0.83, "strain_along_growth_axis_percent": -0.52, "mean_tensile_stress_in_plane_GPa": 3.3, "mean_bond_lengths_A": {"Al–N": 1.901, "Ga–N": 1.952}, "band_gap_eV": {"HSE06": 3.619, "HSE06 with spin–orbit coupling": 3.62}, "HSE06_valleys_above_conduction_edge_eV": {"Γ": [0.0], "U": [1.88, 1.83, 1.87], "K": [2.56], "M": [2.9, 2.68, 2.88]}, "r2SCAN_splitting_of_top_two_valence_bands_by_strain_and_the_cells_low_symmetry_eV": 0.078, "structure_before_relaxing": {"cell_A": [[10.362, 0.0, 0.0], [0.0, 6.364, 0.0], [0.0, -3.182, 5.45]], "symbols": ["Al", "N", "Ga", "N", "Ga", "N", "Al", "N", "Ga", "N", "Ga", "N", "Ga", "N", "Ga", "N", "Ga", "N", "Ga", "N", "Ga", "N", "Ga", "N", "Al", "N", "Ga", "N", "Al", "N", "Ga", "N"], "positions_A": [[1.295, 0.0, 1.817], [3.238, 0.0, 1.817], [3.886, 1.591, 0.908], [0.648, 1.591, 0.908], [1.295, -1.591, 4.541], [3.238, -1.591, 4.541], [3.886, 0.0, 3.633], [0.648, 0.0, 3.633], [1.295, 3.182, 1.817], [3.238, 3.182, 1.817], [3.886, 4.773, 0.908], [0.648, 4.773, 0.908], [1.295, 1.591, 4.541], [3.238, 1.591, 4.541], [3.886, 3.182, 3.633], [0.648, 3.182, 3.633], [6.476, 0.0, 1.817], [8.419, 0.0, 1.817], [9.067, 1.591, 0.908], [5.829, 1.591, 0.908], [6.476, -1.591, 4.541], [8.419, -1.591, 4.541], [9.067, 0.0, 3.633], [5.829, 0.0, 3.633], [6.476, 3.182, 1.817], [8.419, 3.182, 1.817], [9.067, 4.773, 0.908], [5.829, 4.773, 0.908], [6.476, 1.591, 4.541], [8.419, 1.591, 4.541], [9.067, 3.182, 3.633], [5.829, 3.182, 3.633]]}, "structure_after_relaxing": {"cell_A": [[10.362, 0.0, 0.0], [0.0, 6.364, 0.0], [0.0, -3.182, 5.448]], "symbols": ["Al", "N", "Ga", "N", "Ga", "N", "Al", "N", "Ga", "N", "Ga", "N", "Ga", "N", "Ga", "N", "Ga", "N", "Ga", "N", "Ga", "N", "Ga", "N", "Al", "N", "Ga", "N", "Al", "N", "Ga", "N"], "positions_A": [[1.299, -0.002, 1.817], [3.214, -0.004, 1.849], [3.884, 1.586, 0.914], [0.673, 1.555, 0.934], [1.302, -1.59, 4.536], [3.271, -1.56, 4.512], [3.881, 0.002, 3.628], [0.667, 0.002, 3.599], [1.292, 3.184, 1.814], [3.243, 3.184, 1.812], [3.894, 4.776, 0.911], [0.664, 4.809, 0.931], [1.304, 1.589, 4.538], [3.265, 1.558, 4.515], [3.906, 3.179, 3.634], [0.641, 3.179, 3.64], [6.465, 0.0, 1.82], [8.416, 0.0, 1.811], [9.066, 1.593, 0.913], [5.843, 1.625, 0.935], [6.463, -1.582, 4.536], [8.422, -1.586, 4.534], [9.067, 0.007, 3.634], [5.787, 0.037, 3.655], [6.47, 3.184, 1.815], [8.374, 3.182, 1.806], [9.056, 4.771, 0.906], [5.864, 4.74, 0.897], [6.456, 1.585, 4.538], [8.363, 1.585, 4.534], [9.044, 3.175, 3.633], [5.874, 3.148, 3.619]]}}, "superlattice_before_relaxing": {"cell_A": [[10.362, 0.0, 0.0], [0.0, 6.364, 0.0], [0.0, 0.0, 21.919]], "symbols": ["Ga", "N", "Ga", "N", "Ga", "N", "Ga", "N", "Ga", "N", "Ga", "N", "Ga", "N", "Ga", "N", "Ga", "N", "Ga", "N", "Ga", "N", "Ga", "N", "Ga", "N", "Ga", "N", "Ga", "N", "Ga", "N", "Ga", "N", "Ga", "N", "Ga", "N", "Ga", "N", "Ga", "N", "Ga", "N", "Ga", "N", "Ga", "N", "Ga", "N", "Ga", "N", "Ga", "N", "Ga", "N", "Ga", "N", "Ga", "N", "Ga", "N", "Ga", "N", "Al", "N", "Ga", "N", "Ga", "N", "Al", "N", "Ga", "N", "Ga", "N", "Ga", "N", "Ga", "N", "Ga", "N", "Ga", "N", "Ga", "N", "Ga", "N", "Al", "N", "Ga", "N", "Al", "N", "Ga", "N", "Al", "N", "Ga", "N", "Ga", "N", "Al", "N", "Ga", "N", "Ga", "N", "Ga", "N", "Ga", "N", "Ga", "N", "Ga", "N", "Ga", "N", "Ga", "N", "Al", "N", "Ga", "N", "Al", "N", "Ga", "N"], "positions_A": [[1.291, 0.0, 1.837], [3.243, -0.0, 1.837], [3.881, 1.591, 0.919], [0.652, 1.591, 0.919], [1.291, 4.773, 4.593], [3.243, 4.773, 4.593], [3.881, 6.364, 3.674], [0.652, 0.0, 3.674], [1.291, 3.182, 7.348], [3.243, 3.182, 7.348], [3.881, 4.773, 6.43], [0.652, 4.773, 6.43], [1.291, 1.591, 10.104], [3.243, 1.591, 10.104], [3.881, 3.182, 9.185], [0.652, 3.182, 9.186], [1.291, 3.182, 1.837], [3.243, 3.182, 1.837], [3.881, 4.773, 0.919], [0.652, 4.773, 0.919], [1.291, 1.591, 4.593], [3.243, 1.591, 4.593], [3.881, 3.182, 3.674], [0.652, 3.182, 3.674], [1.291, 0.0, 7.348], [3.243, -0.0, 7.348], [3.881, 1.591, 6.43], [0.652, 1.591, 6.43], [1.291, 4.773, 10.104], [3.243, 4.773, 10.104], [3.881, 6.364, 9.185], [0.652, -0.0, 9.186], [6.472, 0.0, 1.837], [8.424, -0.0, 1.837], [9.062, 1.591, 0.919], [5.833, 1.591, 0.919], [6.472, 4.773, 4.593], [8.424, 4.773, 4.593], [9.062, 6.364, 3.674], [5.833, 0.0, 3.674], [6.472, 3.182, 7.348], [8.424, 3.182, 7.348], [9.062, 4.773, 6.43], [5.833, 4.773, 6.43], [6.472, 1.591, 10.104], [8.424, 1.591, 10.104], [9.062, 3.182, 9.185], [5.833, 3.182, 9.186], [6.472, 3.182, 1.837], [8.424, 3.182, 1.837], [9.062, 4.773, 0.919], [5.833, 4.773, 0.919], [6.472, 1.591, 4.593], [8.424, 1.591, 4.593], [9.062, 3.182, 3.674], [5.833, 3.182, 3.674], [6.472, 0.0, 7.348], [8.424, -0.0, 7.348], [9.062, 1.591, 6.43], [5.833, 1.591, 6.43], [6.472, 4.773, 10.104], [8.424, 4.773, 10.104], [9.062, 6.364, 9.185], [5.833, -0.0, 9.186], [1.299, 6.362, 12.84], [3.214, 6.36, 12.872], [3.884, 1.586, 11.937], [0.673, 1.555, 11.956], [1.302, 4.774, 15.559], [3.271, 4.804, 15.535], [3.881, 0.002, 14.65], [0.667, 0.002, 14.622], [1.292, 3.184, 12.836], [3.243, 3.184, 12.835], [3.894, 4.776, 11.934], [0.664, 4.809, 11.954], [1.304, 1.589, 15.561], [3.265, 1.558, 15.538], [3.906, 3.179, 14.657], [0.641, 3.179, 14.663], [6.465, 0.0, 12.843], [8.416, 0.0, 12.834], [9.066, 1.593, 11.936], [5.843, 1.625, 11.958], [6.463, 4.782, 15.558], [8.422, 4.778, 15.556], [9.067, 0.007, 14.657], [5.787, 0.037, 14.677], [6.47, 3.184, 12.838], [8.374, 3.182, 12.829], [9.056, 4.771, 11.928], [5.864, 4.74, 11.919], [6.456, 1.585, 15.56], [8.363, 1.585, 15.557], [9.044, 3.175, 14.655], [5.874, 3.148, 14.641], [1.299, 3.18, 18.288], [3.214, 3.178, 18.32], [3.884, 4.768, 17.385], [0.673, 4.737, 17.404], [1.302, 1.592, 21.007], [3.271, 1.622, 20.983], [3.881, 3.184, 20.098], [0.667, 3.184, 20.07], [1.292, 0.002, 18.285], [3.243, 0.002, 18.283], [3.894, 1.594, 17.382], [0.664, 1.627, 17.402], [1.304, 4.771, 21.009], [3.265, 4.74, 20.986], [3.906, 6.361, 20.105], [0.641, 6.361, 20.111], [6.465, 3.182, 18.291], [8.416, 3.182, 18.282], [9.066, 4.775, 17.384], [5.843, 4.807, 17.406], [6.463, 1.6, 21.007], [8.422, 1.596, 21.005], [9.067, 3.189, 20.105], [5.787, 3.219, 20.126], [6.47, 0.002, 18.286], [8.374, 6.364, 18.277], [9.056, 1.589, 17.377], [5.864, 1.558, 17.367], [6.456, 4.767, 21.009], [8.363, 4.767, 21.005], [9.044, 6.357, 20.103], [5.874, 6.33, 20.089]]}, "superlattice_after_relaxing": {"cell_A": [[10.362, 0.0, 0.0], [0.0, 6.364, 0.0], [0.0, 0.0, 21.919]], "symbols": ["Ga", "N", "Ga", "N", "Ga", "N", "Ga", "N", "Ga", "N", "Ga", "N", "Ga", "N", "Ga", "N", "Ga", "N", "Ga", "N", "Ga", "N", "Ga", "N", "Ga", "N", "Ga", "N", "Ga", "N", "Ga", "N", "Ga", "N", "Ga", "N", "Ga", "N", "Ga", "N", "Ga", "N", "Ga", "N", "Ga", "N", "Ga", "N", "Ga", "N", "Ga", "N", "Ga", "N", "Ga", "N", "Ga", "N", "Ga", "N", "Ga", "N", "Ga", "N", "Al", "N", "Ga", "N", "Ga", "N", "Al", "N", "Ga", "N", "Ga", "N", "Ga", "N", "Ga", "N", "Ga", "N", "Ga", "N", "Ga", "N", "Ga", "N", "Al", "N", "Ga", "N", "Al", "N", "Ga", "N", "Al", "N", "Ga", "N", "Ga", "N", "Al", "N", "Ga", "N", "Ga", "N", "Ga", "N", "Ga", "N", "Ga", "N", "Ga", "N", "Ga", "N", "Ga", "N", "Al", "N", "Ga", "N", "Al", "N", "Ga", "N"], "positions_A": [[1.293, -0.003, 1.834], [3.247, -0.004, 1.826], [3.883, 1.595, 0.917], [0.659, 1.594, 0.92], [1.294, 4.773, 4.593], [3.246, 4.774, 4.591], [3.884, 6.363, 3.667], [0.657, -0.0, 3.672], [1.294, 3.182, 7.352], [3.246, 3.182, 7.348], [3.885, 4.773, 6.428], [0.656, 4.772, 6.431], [1.293, 1.586, 10.106], [3.247, 1.588, 10.102], [3.884, 3.182, 9.186], [0.657, 3.183, 9.193], [1.293, 3.184, 1.841], [3.247, 3.185, 1.838], [3.893, 4.768, 0.911], [0.649, 4.769, 0.916], [1.295, 1.591, 4.592], [3.247, 1.59, 4.589], [3.885, 3.183, 3.673], [0.655, 3.182, 3.676], [1.295, 0.0, 7.347], [3.247, 0.0, 7.345], [3.885, 1.591, 6.427], [0.656, 1.592, 6.43], [1.293, 4.778, 10.107], [3.248, 4.776, 10.104], [3.885, 6.364, 9.181], [0.655, -0.0, 9.181], [6.474, -0.006, 1.827], [8.428, -0.001, 1.84], [9.065, 1.592, 0.928], [5.833, 1.589, 0.921], [6.475, 4.774, 4.591], [8.427, 4.774, 4.593], [9.066, 6.363, 3.674], [5.836, -0.003, 3.666], [6.475, 3.182, 7.348], [8.427, 3.182, 7.344], [9.065, 4.773, 6.428], [5.837, 4.774, 6.429], [6.474, 1.595, 10.109], [8.428, 1.591, 10.093], [9.065, 3.183, 9.179], [5.836, 3.183, 9.185], [6.473, 3.187, 1.826], [8.426, 3.182, 1.842], [9.054, 4.771, 0.917], [5.851, 4.775, 0.871], [6.474, 1.59, 4.586], [8.427, 1.59, 4.591], [9.064, 3.183, 3.676], [5.837, 3.185, 3.667], [6.474, -0.0, 7.352], [8.426, 0.0, 7.344], [9.065, 1.591, 6.428], [5.837, 1.591, 6.427], [6.473, 4.77, 10.116], [8.428, 4.774, 10.095], [9.065, 6.364, 9.178], [5.838, -0.001, 9.194], [1.297, 6.365, 12.842], [3.209, 6.365, 12.883], [3.882, 1.584, 11.939], [0.667, 1.552, 11.954], [1.298, 4.774, 15.556], [3.268, 4.805, 15.537], [3.878, 0.004, 14.656], [0.662, 0.003, 14.622], [1.289, 3.182, 12.831], [3.239, 3.182, 12.835], [3.882, 4.781, 11.942], [0.667, 4.813, 11.955], [1.3, 1.59, 15.56], [3.262, 1.559, 15.542], [3.901, 3.178, 14.659], [0.639, 3.179, 14.659], [6.461, 0.006, 12.853], [8.412, 0.001, 12.832], [9.063, 1.592, 11.928], [5.843, 1.628, 11.955], [6.46, 4.78, 15.559], [8.419, 4.778, 15.557], [9.063, 0.007, 14.658], [5.783, 0.039, 14.686], [6.468, 3.178, 12.847], [8.372, 3.182, 12.824], [9.063, 4.773, 11.932], [5.845, 4.739, 11.968], [6.453, 1.585, 15.567], [8.36, 1.586, 15.559], [9.041, 3.175, 14.654], [5.871, 3.144, 14.647], [1.296, 3.181, 18.285], [3.21, 3.179, 18.321], [3.881, 4.769, 17.388], [0.67, 4.737, 17.403], [1.3, 1.597, 21.003], [3.267, 1.626, 20.985], [3.878, 3.184, 20.098], [0.662, 3.183, 20.062], [1.288, 0.001, 18.285], [3.239, 0.002, 18.287], [3.89, 1.594, 17.386], [0.661, 1.627, 17.401], [1.301, 4.766, 21.004], [3.26, 4.736, 20.987], [3.901, 6.361, 20.11], [0.639, 6.362, 20.114], [6.462, 3.182, 18.291], [8.413, 3.182, 18.287], [9.063, 4.775, 17.388], [5.841, 4.807, 17.406], [6.461, 1.594, 21.0], [8.417, 1.596, 21.017], [9.064, 3.187, 20.112], [5.784, 3.217, 20.127], [6.467, 0.001, 18.283], [8.372, 6.364, 18.282], [9.053, 1.589, 17.381], [5.861, 1.557, 17.37], [6.454, 4.769, 20.998], [8.359, 4.766, 21.015], [9.041, 6.358, 20.112], [5.87, 6.328, 20.081]]}, "run_times": ["r²SCAN+rVV10 relaxation of a strained layer in VASP, 2 runs (4 to 32 atoms): 87 to 1,181 s each on 16 vCPUs (Intel Xeon).", "r²SCAN and HSE06 levels of a strained layer in VASP, 2 runs (4 to 32 atoms): 257 to 1,701 s each on 16 vCPUs (AMD EPYC, Intel Xeon).", "r²SCAN levels of a strained layer, without and with spin–orbit coupling, in VASP, 2 runs (4 to 32 atoms): 47 to 593 s each on 16 vCPUs (AMD EPYC).", "r²SCAN relaxation of the superlattice in VASP (128 atoms): 2,023 s on 60 vCPUs (AMD EPYC)."]}